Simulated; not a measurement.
{"formula": "Tl3Sc(BO3)2", "space_group": "P-3m1", "property": "orbital make-up of the electronic states", "method": {"name": "r²SCAN, with Löwdin's projections of the states", "program": "our DFT code", "known_error": "In our tests on 61 crystals, our DFT code and VASP agreed within 0.05 eV on a centre and 1 point on a share nine times in ten, but another choice of orbitals often changes a share by 10 to 60% of itself, and typically moves a centre by 0.1 eV, or by 0.3 for an early metal's d and 0.7 for a metal's p."}, "notes": ["Our DFT code projects the states on free atoms' orbitals, made orthogonal by Löwdin's method, and our own script averages over energy, so counts and shares are approximate.", "A shell's centre is the mean energy of the middle 80% of its filled states, over all its element's atoms, and its marks are the means around their 10% and 90% points. Its count includes its share of the bonds, so a formally empty shell has one too.", "What a shell has below the lowest energy that is counted, as in the 2s bands of N, O and F, is left out, so its count can be short.", "Energies are from the valence-band top, and states are counted down to −12 eV, or −17 for Tl 6s. A shell may have gaps between its marks, so its centre is a mean and needn't be a level. Weight in a distant band can pull a mark far out, and the centre too.", "The shares of the highest filled and the lowest empty state are means over any states that are degenerate with them. Those within 0.3 eV can differ, since a flatter band nearby can outweigh that state.", "The rest of the states lies in shells that aren't named, such as most elements' outer s, or in no orbital, as between the atoms. Most metals' empty p shells aren't projected on, so their neighbours' counts and shares take in part of that weight.", "The d shell of Sc is wide enough to take in part of the neighbours' states, so its weight in the filled states can be too high.", "These states are calculated without spin–orbit coupling, which would split Tl 6p.", "The remaining notes are on the crystal's structure and ground state.", "The gap in r²SCAN is typically 20 to 30% too narrow, by our tests.", "With spin–orbit coupling a gap in r²SCAN is usually too narrow, so it needn't be nearer the real one than the gap without."], "values": {"filled_shells": {"Tl 6s": {"electrons_per_atom": 1.7, "centre_eV": -3.51, "lower_mark_eV": -6.1, "upper_mark_eV": -0.7}, "Tl 6p": {"electrons_per_atom": 0.7, "centre_eV": -3.2, "lower_mark_eV": -6.0, "upper_mark_eV": -0.8}, "Sc 3d": {"electrons_per_atom": 1.2, "centre_eV": -3.6, "lower_mark_eV": -6.0, "upper_mark_eV": -1.0}, "B 2p": {"electrons_per_atom": 1.1, "centre_eV": -4.56, "lower_mark_eV": -5.7, "upper_mark_eV": -3.0}, "O 2p": {"electrons_per_atom": 4.9, "centre_eV": -2.82, "lower_mark_eV": -5.8, "upper_mark_eV": -0.5}}, "shares_within_0.3_eV_of_the_valence_band_top_percent": {"O 2p": 91, "Tl 6s": 6, "Tl 6p": 2, "the rest": 1}, "shares_within_0.3_eV_of_the_conduction_band_bottom_percent": {"Tl 6p": 71, "Tl 6s": 11, "O 2p": 10, "Sc 3d": 2, "B 2p": 1, "the rest": 6}, "shares_of_the_highest_filled_state_percent": {"O 2p": 99, "the rest": 1}, "shares_of_the_lowest_empty_state_percent": {"Tl 6p": 78, "O 2p": 8, "Tl 6s": 4, "Sc 3d": 3, "B 2p": 1, "the rest": 8}}, "structure": {"cell": {"a": 5.307, "c": 7.316}, "sites": [["Tl", "1a", 0, 0, 0], ["Tl", "2d", "1/3", "2/3", 0.2143], ["Sc", "1b", 0, 0, 0.5], ["B", "2d", "1/3", "2/3", 0.6693], ["O", "6i", 0.1835, 0.8165, 0.6717]], "relaxed_in": "r²SCAN", "starting_structure": "a calculated one from the Alexandria database"}, "ground_state": {"method": "r²SCAN", "program": "our DFT code", "energy_above_hull_meV_per_atom": 17, "magnetic_order": "none"}, "run_times": {"this_property": ["Our DFT code, r²SCAN single point with density of states (12 atoms, 144 k-points, 1,152-point k-mesh for the density of states): 12 s on 16 vCPUs (Intel Xeon)."]}}